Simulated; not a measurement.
{"formula": "Ca3SeS2", "space_group": "P-3m1", "property": "surface energy and band edges", "of": {"face": "(1 0 -1 1)", "termination": "half a plane of Ca, with S at 0.57 Å, Ca at 1.14 Å and Se at 1.67 Å beneath it as cut"}, "method": {"name": "r²SCAN on a slab, with HSE06 for the band edges that are marked so", "program": "dft", "known_error": "In our tests on ten faces, ionisation energies were on average 0.4 eV off in HSE06 and 0.8 in r²SCAN, and up to 1.1 and 1.7 too low (MgO), and seven faces' affinities 0.3 and 0.4 eV off on average, and up to 0.9 and 1.2; the surface energy is untested."}, "notes": ["The cut leaves half of one plane on each side, and a face that ends in a whole plane can have very different values.", "The cut breaks 11.5 Ca–S (2.86 to 2.87 Å) and 4.6 Ca–Se (2.93 Å) bonds per nm², for the two new faces together.", "The slab is bare and stoichiometric. A learned potential (PET-OMat) chose its cut and starting positions, from which r²SCAN relaxed it, with its middle held. A reconstruction may have been missed.", "The remaining notes are on the crystal's structure and ground state.", "The gap in r²SCAN is typically 20 to 30% too narrow, by our tests."], "structure": {"cell": {"a": 4.083, "c": 10.008}, "sites": [["Ca", "1a", 0, 0, 0], ["Ca", "2d", "1/3", "2/3", 0.3255], ["Se", "1b", 0, 0, 0.5], ["S", "2d", "1/3", "2/3", 0.8372]], "relaxed_in": "r²SCAN", "starting_structure": "a calculated one from the Open Quantum Materials Database", "slab": {"atoms": 84, "thickness_A": 23.3, "surface_cell": {"a": 8.17, "b": 10.81, "gamma": 79.1}}}, "values": {"surface_energy_J_per_m2": 0.78, "ionisation_energy_eV": 4.56, "electron_affinity_eV": 1.99, "ionisation_energy_hse06_eV": 4.86, "electron_affinity_hse06_eV": 1.75, "gap_at_face_eV": 2.56, "tensile_surface_stress_averaged_over_directions_N_per_m": 0.2, "outer_atoms_move_out_from_slab_middle_A": {"Ca": -0.24}}, "ground_state": {"method": "r²SCAN", "program": "dft", "energy_above_hull_meV_per_atom": 7, "magnetic_order": "none"}, "notes_on_the_results": {"notes": ["Another cut of this face gives 0.76 J/m²."]}, "run_times": {"this_property": ["The learned potential PET-OMat, first guess at the structure, which DFT may not use (6 atoms): 11 s on 4 vCPUs (AMD EPYC).", "The learned potential PET-OMat, screening and relaxations of candidate slabs, 3 runs (at most 128 atoms): from 45 s (1 face) to 2.0 min (14 faces) on 16 vCPUs, summing to 3.7 min.", "r²SCAN relaxation in a fixed cell, 10 runs (cell with vacuum): from 27 s (30 atoms, 8 k-points, 4 steps) to 86 s (84 atoms, 4 k-points, 4 steps) on 16 vCPUs (Intel Xeon), summing to 8.0 min.", "r²SCAN single point, 8 runs: from 9 s (6 atoms, 70 k-points) to 77 s (30 atoms, 10 k-points, cell with vacuum) on 4 vCPUs (Intel Xeon), summing to 4.0 min.", "r²SCAN single point, 11 runs (cell with vacuum): from 10 s (48 atoms, 4 k-points) to 98 s (84 atoms, 6 k-points) on 16 vCPUs, summing to 8.2 min.", "r²SCAN single point with band energies, 5 runs (cell with vacuum): from 67 s (36 atoms, 10 k-points, bands at 21 k-points) to 2.9 min (84 atoms, 6 k-points, bands at 17 k-points) on 16 vCPUs (Intel Xeon), summing to 10 min.", "r²SCAN single point with band energies, 2 runs (6 atoms, bands at 1 k-point): 6 s (50 k-points) and 7 s (72 k-points) on 4 vCPUs (Intel Xeon).", "HSE06 single point (6 atoms, 72 k-points): 10 s on 16 vCPUs (AMD EPYC).", "HSE06 single point, 5 runs (cell with vacuum): from 37 s (30 atoms, 3 k-points) to 2.1 min (48 atoms, 4 k-points) on 16 vCPUs, summing to 6.5 min.", "Together these used 10 vCPU-hours.", "These runs were for 5 cuts of its faces together."]}}